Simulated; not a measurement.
{"formula": "HfZrCuIn", "space_group": "P4mm", "property": "relaxed structure and formation energy", "method": {"name": "r²SCAN", "program": "dft", "known_error": "On alloys and other crystals with few anions or none in our tests, it missed measured formation enthalpies by 0.05 eV per atom and volumes by 1.5% on average. Its competing phases and elements may have used any of our builds. Put on one zero, their energies agreed within 0.13 meV per atom in nine of ten, but about one magnetic run in fifty ended in another state."}, "notes": ["A learned potential took the relaxation's first steps, and DFT finished it. No distortion of lower symmetry was looked for, except any that an order of spins or orbitals brings, so the crystal may be unstable against one.", "The values with spin–orbit coupling rest on a further run, with no atom moved. All the others leave it out.", "The hull is built from a list of measured and predicted phases of these elements, in the same method. Most of those were relaxed by a learned potential and then loosely by DFT, which in a few left the potential's cell as it was.", "In our tests the cohesive energies of 22 transition metals missed by 0.4 eV per atom on average, and a compound carries its elements' errors in proportion.", "The states at the Fermi level are averaged over about 0.1 eV.", "Our list of phases has no other structure of this formula, so none was compared."], "values": {"formation_energy_eV_per_atom": -0.211, "energy_above_hull_meV_per_atom": 103, "cohesive_energy_eV_per_atom": 4.8, "band_gap_eV": 0.0, "states_at_fermi_level_per_eV_per_atom": 0.63, "unenhanced_sommerfeld_coefficient_mJ_per_K2_per_mol_of_atoms": 1.48, "density_g_per_cm3": 9.69, "volume_Å3_per_atom": 19.2, "magnetic_order": "none", "formation_energy_with_spin_orbit_eV_per_atom": -0.213, "band_gap_with_spin_orbit_eV": 0.0, "states_at_fermi_level_with_spin_orbit_per_eV_per_atom": 0.61, "dimensions_of_bonding": 3, "is_polar": true, "nearest_neighbours_Å": {"Hf–Cu": 2.78, "Zr–Cu": 2.85, "In–In": 3.11}, "neighbours": {"Hf": "4 Cu at 2.78 Å, 4 Hf at 3.11 Å, 4 In at 3.11 Å and 1 Zr at 3.52 Å", "Zr": "4 Cu at 2.85 Å, 4 Zr at 3.11 Å, 4 In at 3.13 Å and 1 Hf at 3.52 Å", "Cu": "4 Hf at 2.78 Å, 4 Zr at 2.85 Å and 4 Cu at 3.11 Å [distorted cuboctahedron]", "In": "4 In at 3.11 Å, 4 Hf at 3.11 Å and 4 Zr at 3.13 Å [cuboctahedron]"}, "shortest_distances_of_other_pairs_Å": {"Cu–In": 3.91}, "lowest_mixture_of_other_formulas": [{"formula": "ZrIn", "space_group": "P4/mmm", "share_of_atoms": 0.333, "formation_energy_eV_per_atom": -0.434, "structure_is_from": "the Materials Project"}, {"formula": "Hf2Cu", "space_group": "I4/mmm", "share_of_atoms": 0.25, "formation_energy_eV_per_atom": -0.153, "structure_is_from": "the Materials Project"}, {"formula": "Hf2Cu2In", "space_group": "P4_2/mnm", "share_of_atoms": 0.208, "formation_energy_eV_per_atom": -0.283, "structure_is_from": "the Materials Project"}, {"formula": "Zr2Cu2In", "space_group": "P4_2/mnm", "share_of_atoms": 0.208, "formation_energy_eV_per_atom": -0.344, "structure_is_from": "OQMD"}], "energy_above_that_mixture_meV_per_atom": 103}, "structure": {"cell": {"a": 3.108, "c": 7.951}, "sites": [["Hf", "1a", 0, 0, 0], ["Zr", "1a", 0, 0, 0.443], ["Cu", "1b", 0.5, 0.5, 0.2145], ["In", "1b", 0.5, 0.5, 0.7231]], "relaxed_in": "r²SCAN", "before_relaxation": {"source": "a calculated one from the Alexandria database", "space_group": "P4mm", "cell": {"a": 3.141, "c": 7.935}, "sites": [["Hf", "1a", 0, 0, 0], ["Zr", "1a", 0, 0, 0.4435], ["Cu", "1b", 0.5, 0.5, 0.214], ["In", "1b", 0.5, 0.5, 0.7228]]}}, "notes_on_the_results": {"notes": ["The formation energy is relative to hcp Hf, ω-Zr (lower in r²SCAN than its usual form), fcc Cu and tetragonal In.", "No lower state came from starting with parallel or opposed spins."]}, "run_times": {"relaxation_and_ground_state": ["The learned potential PET-MAD, first guess at the structure, which DFT may not use (4 atoms): 12 s on 4 vCPUs (Intel Xeon).", "r²SCAN single point, 11 runs: from 7 s (4 atoms, 384 k-points, light settings) to 43 s (8 atoms, 256 k-points, spin-polarised, light settings) on 4 vCPUs (AMD EPYC), summing to 3.5 min.", "r²SCAN relaxation (4 atoms, 486 k-points, 6 steps): 17 s on 4 vCPUs (AMD EPYC).", "r²SCAN relaxation (4 atoms, 2,700 k-points, 5 steps): 15 s on 16 vCPUs (AMD EPYC).", "r²SCAN single point with band energies (4 atoms, 588 k-points, bands at 270 k-points): 20 s on 4 vCPUs (AMD EPYC).", "r²SCAN single point with density of states (4 atoms, 2,000 k-points): 26 s on 4 vCPUs (AMD EPYC).", "r²SCAN+SOC single point with density of states (4 atoms, 2,000 k-points): 21 s on 16 vCPUs (AMD EPYC).", "Together these used 29 vCPU-minutes."]}}